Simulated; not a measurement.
{"formula": "C13H8AgF3N2O3S2", "space_group": "P-1", "property": "point defect", "of": {"defect": "S vacancy", "site": ["S", "2i", 0.2726, 0.9706, 0.5525]}, "method": {"name": "r²SCAN+rVV10 supercell at one k-point, searched from several starting structures in PBEsol, corrected for its size, and set against HSE06's band edges", "program": "VASP 6.6.1, with our DFT code for the band edges and the permittivity, and pydefect 0.10.1 for the correction", "known_error": "Seven anion vacancies' levels were 0.6 eV from measured ones on average; formation energies were 0.5 eV off for Schottky and Frenkel pairs, nearly all in halides, and a like calculation of neutral oxygen vacancies was 0.8 eV off."}, "notes": ["Charges from +2 to −2 were calculated, in a supercell of 128 atoms whose images lie 11.4 Å apart. There, at one mean-value k-point, away from Γ, VASP relaxed 15 defect structures with PBEsol, and then, with r²SCAN+rVV10, the best at each charge that the defect held. A relaxation stops, often at its first step in the second functional, once it is predicted to gain under 4 meV more in the first or 8 meV in the second, and that gain is counted. One that runs out of steps may have up to 50 meV left. The size correction (after Kumagai and Oba) uses a static permittivity of 3.4 to 4.6 by axis. Of two sites it is on the one that is lowest at a charge of 0, by 1.75 eV in PBEsol. Its other charges were started only there, and on another site its levels may differ.", "Only the nearest neighbours are listed, so longer bonds may be left out.", "The remaining notes are on the crystal's structure and ground state.", "r²SCAN+rVV10 puts Cu's and Ag's filled d levels too high, so such a compound's gap is typically 0.6 to 1.1 eV too narrow, and can close."], "caution": "Some of these results are doubtful; see the notes after them.", "structure": {"cell": {"a": 7.96, "b": 9.724, "c": 10.218, "alpha": 110.65, "beta": 100.42, "gamma": 97.08}, "sites": [["Ag", "2i", 0.2142, 0.3489, 0.3733], ["C", "2i", 0.0125, 0.9818, 0.1951], ["C", "2i", 0.0036, 0.7646, 0.3216], ["C", "2i", 0.1, 0.1565, 0.8742], ["C", "2i", 0.1054, 0.2633, 0.811], ["C", "2i", 0.1227, 0.0123, 0.3291], ["C", "2i", 0.1188, 0.9028, 0.3901], ["C", "2i", 0.2488, 0.5283, 0.1767], ["C", "2i", 0.3257, 0.6336, 0.1313], ["C", "2i", 0.3305, 0.1374, 0.5305], ["C", "2i", 0.3881, 0.7998, 0.833], ["C", "2i", 0.4377, 0.6383, 0.4013], ["C", "2i", 0.4667, 0.7437, 0.2255], ["C", "2i", 0.474, 0.2534, 0.6361], ["O", "2i", 0.1065, 0.6209, 0.8111], ["O", "2i", 0.113, 0.7081, 0.6149], ["O", "2i", 0.2898, 0.5266, 0.6436], ["N", "2i", 0.2407, 0.1446, 0.4125], ["N", "2i", 0.3042, 0.5306, 0.3096], ["H", "2i", 0.0147, 0.0667, 0.149], ["H", "2i", -0.0004, 0.682, 0.37], ["H", "2i", 0.1371, 0.4414, 0.1077], ["H", "2i", 0.187, 0.1818, 0.9781], ["H", "2i", 0.1964, 0.3701, 0.8654], ["H", "2i", 0.2735, 0.6295, 0.0243], ["H", "2i", 0.4743, 0.639, 0.5091], ["H", "2i", 0.4694, 0.1739, 0.8081], ["S", "2i", 0.2033, 0.6463, 0.7115], ["S", "2i", 0.2726, 0.9706, 0.5525], ["F", "2i", 0.3308, 0.9179, 0.9122], ["F", "2i", 0.4863, 0.7522, 0.9232], ["F", "2i", 0.4915, 0.8459, 0.7605]], "relaxed_in": "r²SCAN+rVV10", "starting_structure": "a measured one from the Crystallography Open Database"}, "values": {"stable_charges": null, "transition_levels": null, "formation_energy_with_fermi_level_at_valence_band_top_eV": null, "formation_energy_with_fermi_level_in_mid_gap_eV": null}, "ground_state": {"method": "r²SCAN+rVV10", "program": "our DFT code", "energy_above_hull_meV_per_atom": 294, "magnetic_order": "none"}, "notes_on_the_results": {"notes": ["The band edges are HSE06's, by our DFT code, 3.4 eV apart. Aligned by the mean electrostatic potential, HSE06's valence-band top lies 0.54 eV below r²SCAN+rVV10's, and its conduction-band bottom 0.39 eV above r²SCAN+rVV10's, whose gap is 2.48 eV with the supercell's settings. Unless it is said below, a deep level stays put while those edges move, so its depth changes by that edge's shift.", "The defect's levels aren't settled, since the perfect crystal itself may gain by the distortion that the defect sets off.", "What follows is what came out all the same, and none of it is settled. As the Fermi level rises through the gap, the defect's charge goes from 0 to −1. (0/−1) lies 2.79 eV above the valence-band top and 0.62 eV below the conduction-band bottom.", "At a charge of 0, one H atom nearby moves 2.1 Å towards the site, and then has 1 C at 1.08 Å, while 3 other H atoms move 1.1 to 2.0 Å, and two C have formed a bond of 1.52 Å. At a charge of −1, with one unpaired electron and 65% of the atoms' spin on four C and one N, one H atom nearby moves 2.0 Å towards the site, and then has 1 C at 1.08 Å, while 3 other H atoms move 1.2 to 1.9 Å, and two C have formed a bond of 1.48 Å.", "Formation energy, not settled: 3.01 eV with the Fermi level in mid-gap (3.01 eV at the valence-band top and 2.39 eV at the conduction-band bottom), with a chemical potential, counted from the element at 0 K, of −0.08 eV for S, in equilibrium with elemental C, H₂ gas at 1000 K and 1 bar, solid AgS₂ (structure by analogy), solid CO₂ from the Materials Project, solid C₃H₃O₃N₃ from the Materials Project and solid Ag₂S from the Materials Project. By these energies the crystal can't form from F₂, H₂, N₂ and O₂ at 1000 K and 1 bar (−1.09 eV for F, −0.71 eV for H, −1.03 eV for N and −1.10 eV for O), so, of the growths that its competing phases allow, the one that needs the least of those gases is taken, whether or not it is the best. Under the conditions that favour it least, it costs 0.08 eV more. These energies put the crystal 294 meV per atom above its competing phases of other formulas, so it is taken as level with them, which narrows the chemical potentials' range or fixes them.", "At a charge of −1 the defect can capture a hole from the valence-band top, which frees 2.79 eV. Its luminescence isn't settled, since its levels aren't, so these numbers are only for information. The atoms then move, by 4.1 amu^½ Å in mass-weighted distance, and give 0.42 eV to phonons, so the emission peaks at 2.37 eV. Of that relaxation, 0.14 eV is the correction for the cell's size, mostly for the ions' polarisation beyond it. The motion and its forces are only those within the cell. By the forces that set off that motion, the phonons' mean energy is 125 meV, and so the Huang–Rhys factor is 3.4. That makes the band 0.54 eV wide at half its height in the cold, and 0.54 eV at 300 K. The two states' parabolas cross 3.3 eV up, which is the classical barrier to capture without light. Any error in HSE06's gap passes into these energies.", "The remaining notes are on the crystal's structure and ground state.", "Its volume ends 6% smaller than in the measured structure from which it began. The calculation leaves out thermal and zero-point expansion."]}, "run_times": {"this_property": ["Our DFT code, r²SCAN single point, 2 runs (64 atoms): 12 s (18 k-points) and 35 s (80 k-points) on 16 vCPUs (AMD EPYC).", "Our DFT code, r²SCAN single point with band energies, 3 runs (64 atoms): from 25 s (36 k-points, bands at 4 k-points) to 35 s (18 k-points, bands at 65 k-points) on 16 vCPUs, summing to 86 s.", "Our DFT code, HSE06 single point with band energies (64 atoms, 12 k-points, bands at 2 k-points): 6.7 min on 32 vCPUs (Intel Xeon).", "Our DFT code, r²SCAN DFPT Γ-point phonons, permittivity and Born charges with their ground state (64 atoms, 36 k-points, further k-points of its own for the field's response): 3.7 min on 16 vCPUs (AMD EPYC).", "pydefect, finite-size charge corrections, 17 runs: 2 to 4 s each on 4 vCPUs, summing to 44 s.", "Its runs, timed or not, include those on the perfect crystal, and any on an element, but not those behind its hull of competing phases."]}}